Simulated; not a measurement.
{"formula": "AlAs", "space_group": "P6_3mc", "property": "large polarons", "method": {"name": "r²SCAN, by Fröhlich's model and Feynman's solution of it, from the band masses, the Born charges and the vibrations at Γ", "program": "dft", "known_error": "In our tests on six simple semiconductors and halides, the electrons' coupling lay within 20% of the value that follows from measurements in five (listed by Devreese, arXiv:cond-mat/0004497) and was half of it in CuCl (whose measured phonon we took from memory), and holes, edges of d or f bands and compounds of Pb, Bi or Po weren't tested."}, "notes": ["Spin–orbit coupling is left out. Where an edge is made of the levels of As, other than s levels, it can change that carrier's mass severalfold, and the other values change with the mass.", "Masses are in electron masses, at the polar phonons' energy from each band edge, and α is the Fröhlich coupling. The model leaves out short-range forces, which can trap a carrier whatever its α.", "Here k is in the reciprocal vectors of the cell that is given.", "The remaining notes are on the crystal's structure and ground state.", "The gap in r²SCAN is typically 20 to 30% too narrow, by our tests."], "structure": {"cell": {"a": 4.007, "c": 6.586}, "sites": [["Al", "2b", "1/3", "2/3", 0], ["As", "2b", "1/3", "2/3", 0.3744]], "relaxed_in": "r²SCAN", "starting_structure": "a calculated one from the Alexandria database"}, "values": {"electron_frohlich_coupling": null, "electron_polaron_binding_meV": null, "electron_polaron_mass_m_e": null, "hole_frohlich_coupling": 0.322, "hole_polaron_binding_meV": 16, "hole_polaron_mass_m_e": 0.84, "mean_longitudinal_polar_phonon_meV": 49}, "ground_state": {"method": "r²SCAN", "program": "dft", "energy_above_hull_meV_per_atom": 6, "magnetic_order": "none"}, "notes_on_the_results": {"notes": ["ε∞ is 8.20 and ε₀ is 10.2, and 1/ε∞ − 1/ε₀, as a mean over directions, is 0.0240. The longitudinal polar modes that screen most lie at about 49 meV.", "Electrons, at a point near k = (0.5, 0, 0.38): the conductivity mass is 0.32, and α uses ⟨√m⟩² = 0.38. Summed over the polar modes, α is 0.25, and with a mean phonon of 49 meV the length √(ħ/2mω) is 14.2 Å. The polaron is bound by 12.2 meV, and its mass is 0.34. With the band's anisotropy, the coupling is taken to add to the polaron's mass as α = 0.31 would in a round band. By direction and band, the masses run from about 0.21 to 1.8 or more, so one mass stands for them only roughly. None of these numbers for the electrons counts as a value, since in r²SCAN another valley at M, or a flat stretch of the band, lies within 0.05 eV of their edge, and the model leaves that out.", "Holes, at Γ: the conductivity mass is 0.79, and α uses ⟨√m⟩² = 0.65, over 2 bands. Summed over the polar modes, α is 0.32, and with a mean phonon of 49 meV the length √(ħ/2mω) is 10.9 Å. The polaron is bound by 15.9 meV, and its mass is 0.84. With the band's anisotropy, the coupling is taken to add to the polaron's mass as α = 0.37 would in a round band. By direction and band, the masses run from about 0.13 to 1.3 or more, so one mass stands for them only roughly.", "The remaining notes are on the crystal's structure and ground state.", "The crystal lies 6 meV per atom above another structure of this formula, a measured one (COD 1540257) in space group F-43m."]}, "run_times": {"this_property": ["r²SCAN DFPT Γ-point phonons, permittivity and Born charges with their ground state (4 atoms, 196 k-points, 600-point k-mesh for the density and further k-points of its own for the field's response): 38 s on 4 vCPUs (AMD EPYC).", "r²SCAN single point with band energies, 5 runs (4 atoms, 144 k-points): from 3 s (bands at 1 k-point) to 10 s (bands at 106 k-points) on 4 vCPUs (AMD EPYC), summing to 30 s.", "Together these used 4.5 vCPU-minutes."]}}